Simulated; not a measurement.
{"formula": "Ba2TiO4", "space_group": "I4/mmm", "property": "spin–orbit splittings at the band edges", "method": {"name": "r²SCAN with spin–orbit coupling", "program": "dft", "known_error": "In our tests on 11 semiconductors with no atom heavier than tellurium, r²SCAN's split-off energies were typically 5% under the measured ones (in Carrier and Wei, arXiv:cond-mat/0403409), while its gaps are usually too narrow, and its spin splittings have had only one test against measurement (Sakano et al., arXiv:1205.3005)."}, "notes": ["The bands, and so the gap, were made self-consistent with spin–orbit coupling, with no atom moved.", "The crystal has an inversion, which with time reversal keeps every level twofold, so no band's spins are split.", "Coordinates of k are in the reciprocal axes of the conventional cell.", "The remaining notes are on the crystal's structure and ground state.", "The gap in r²SCAN is typically 20 to 30% too narrow, by our tests."], "structure": {"cell": {"a": 4.006, "c": 13.346}, "sites": [["Ba", "4e", 0, 0, 0.3554], ["Ti", "2a", 0, 0, 0], ["O", "4c", 0, 0.5, 0], ["O", "4e", 0, 0, 0.1478]], "relaxed_in": "r²SCAN", "starting_structure": "a calculated one from the Alexandria database"}, "values": {"r²SCAN_gap_without_the_coupling_eV": 2.2, "r²SCAN_gap_with_the_coupling_eV": 2.2, "valence_top_at": "near k = (0.28, 0, 0.01)", "conduction_bottom_at": "Γ", "valence_spin_splitting_meV": 0, "valence_spin_splitting_coefficient_α_eV_Å": 0, "conduction_spin_splitting_meV": 0, "conduction_spin_splitting_coefficient_α_eV_Å": 0}, "ground_state": {"method": "r²SCAN", "program": "dft", "energy_above_hull_meV_per_atom": 15, "magnetic_order": "none"}, "notes_on_the_results": {"notes": ["Without the coupling, neither edge is a threefold level that lies clear of the other bands, so no split-off energy is given.", "The remaining notes are on the crystal's structure and ground state.", "The crystal lies 15 meV per atom above another structure of this formula, a measured one (COD 2107242) in space group P2_1/c."]}, "run_times": {"this_property": ["r²SCAN+SOC single point with band energies (7 atoms, 100 k-points, with a search for the band edges over many further k-points): 9 s on 16 vCPUs (AMD EPYC)."]}}